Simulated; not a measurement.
{"formula": "BaTiO3", "space_group": "Amm2", "property": "Seebeck coefficient against doping and temperature", "of": {"carriers": "electrons"}, "method": {"name": "Boltzmann equation at a constant relaxation time, on r²SCAN's bands with spin–orbit coupling", "program": "The DFT code and BoltzTraP2 26.3.1"}, "notes": ["BoltzTraP2 interpolated the bands from 363 k-points that symmetry leaves distinct, and misses further points near the edges by about 1 meV.", "Each mass is that of one parabolic band with as many electrons and the same conductivity or Seebeck coefficient.", "The values without an axis are for grains of all orientations side by side.", "While one sign of carrier conducts, the coefficient depends on how the relaxation time changes with energy, and not on its length. The second set of values has scattering in proportion to the density of states, which in doped crystals missed measurements by more, nearly always falling short, and sometimes had the wrong sign.", "Doping only moves the Fermi level in the static crystal's bands, which is crude at 10²¹ per cm³. Phonon drag and polarons are left out, and whether the crystal can be so doped or so heated isn't calculated.", "The remaining notes are on the crystal's structure and ground state.", "The gap in r²SCAN is typically 20 to 30% too narrow, by our tests."], "caution": "Some of these results are doubtful; see the notes after them.", "values": {"net_doping_per_cm3": [1e+18, 1e+19, 1e+20, 1e+21], "seebeck_coefficient_microvolt_per_K": {"300 K": [-508, -315, -156, -97], "600 K": [-677, -481, -298, -161], "900 K": [-770, -573, -379, -207]}, "seebeck_coefficient_with_scattering_by_density_of_states_microvolt_per_K": {"300 K": [-425, -231, -66, -29], "600 K": [-543, -346, -162, -67], "900 K": [-633, -435, -245, -112]}, "seebeck_coefficient_by_axis_microvolt_per_K": {"a": {"300 K": [-504, -310, -144, -87], "600 K": [-654, -457, -274, -146], "900 K": [-747, -550, -357, -191]}, "b": {"300 K": [-523, -331, -183, -106], "600 K": [-709, -513, -327, -171], "900 K": [-791, -593, -397, -215]}, "c": {"300 K": [-505, -312, -159, -101], "600 K": [-686, -490, -308, -169], "900 K": [-783, -585, -391, -217]}}, "conductivity_over_relaxation_time_1e18_per_ohm_m_s": {"300 K": [0.027, 0.27, 2.4, 18], "600 K": [0.021, 0.21, 2.0, 18], "900 K": [0.019, 0.19, 1.9, 18]}, "conductivity_over_relaxation_time_by_axis_1e18_per_ohm_m_s": {"a": {"300 K": [0.042, 0.42, 3.6, 21], "600 K": [0.029, 0.29, 2.7, 21], "900 K": [0.023, 0.23, 2.3, 20]}, "b": {"300 K": [0.016, 0.16, 1.5, 17], "600 K": [0.016, 0.16, 1.6, 17], "900 K": [0.016, 0.16, 1.6, 17]}, "c": {"300 K": [0.023, 0.22, 1.9, 16], "600 K": [0.018, 0.18, 1.8, 16], "900 K": [0.017, 0.17, 1.7, 17]}}, "fermi_level_above_the_conduction_band_bottom_eV": {"300 K": [-0.08, -0.02, 0.06, 0.19], "600 K": [-0.25, -0.13, 0.0, 0.16], "900 K": [-0.45, -0.27, -0.09, 0.12]}, "conductivity_mass_in_electron_masses": {"300 K": [1.0, 1.1, 1.2, 1.6], "600 K": [1.3, 1.3, 1.4, 1.6], "900 K": [1.5, 1.5, 1.5, 1.6]}, "seebeck_mass_in_electron_masses": {"300 K": [1.1, 1.1, 1.4, 3.5], "600 K": [2.1, 2.1, 2.3, 3.4], "900 K": [2.8, 2.9, 2.9, 3.4]}, "highest_power_factor_over_relaxation_time_1e10_W_per_m_K2_s": {"300 K": 17, "600 K": 47, "900 K": 76}, "doping_at_that_power_factor_per_cm3": {"300 K": 1e+21, "600 K": 1e+21, "900 K": 1e+21}, "seebeck_coefficient_at_that_power_factor_microvolt_per_K": {"300 K": -97, "600 K": -161, "900 K": -207}, "with_a_coefficient_of_at_least_100_microvolt_per_K": {"highest_power_factor_over_relaxation_time_1e10_W_per_m_K2_s": {"300 K": 16}, "doping_at_that_power_factor_per_cm3": {"300 K": 9e+20}, "seebeck_coefficient_at_that_power_factor_microvolt_per_K": {"300 K": -100}}, "gap_of_these_bands_eV": 2.66}, "structure": {"cell": {"a": 3.963, "b": 5.716, "c": 5.749}, "sites": [["Ba", "2a", 0, 0, 0], ["Ti", "2b", 0.5, 0, 0.4844], ["O", "2a", 0, 0, 0.5181], ["O", "4e", 0.5, 0.243, 0.2713]], "relaxed_in": "r²SCAN", "starting_structure": "a measured one from the Crystallography Open Database"}, "ground_state": {"method": "r²SCAN", "program": "dft", "energy_above_hull_meV_per_atom": 0, "magnetic_order": "none"}, "notes_on_the_results": {"notes": ["The bands have a gap of 2.66 eV, against a gap of 2.66 eV without spin–orbit coupling.", "Within 0.3 eV of their bottom, the conduction bands have minima at Γ (one valley), at a point near k = (0.08, 0, 0) (2 valleys, with one spin, 0.16 eV higher) and at a point near k = (0.09, 0, 0) (2 valleys, with one spin, 0.19 eV higher). Here k is in the reciprocal axes of the conventional cell. Valleys with a barrier of under 15 meV between them count as one. Where the coupling parts the spins, a valley that is named for a point may lie beside it.", "The highest power factor is sought among the dopings of 10¹⁷ to 10²¹ per cm³ that give the coefficient the carriers' own sign, and leave the Fermi level within 0.5 eV of the gap. At 300, 600 and 900 K it is still rising at one of those limits. At 300 K its coefficient is under 100 μV/K in size, so the carriers' own conduction of heat would leave a poor thermoelectric."], "on_the_method": {"known_error": "In our only tests with gaps over 1 eV in r²SCAN, on three oxides and TiCoSb, whose gaps reach 2.2 eV, it fell short of all 14 measured coefficients, typically by a third."}}, "run_times": {"this_property": ["r²SCAN+SOC single point with band energies, 2 runs (5 atoms, 128 k-points): 8 s (bands at 111 k-points) and 16 s (bands at 267 k-points) on 16 vCPUs (AMD EPYC).", "r²SCAN+SOC single point with band energies (5 atoms, 128 k-points, bands at 25 k-points): 13 s on 4 vCPUs (AMD EPYC).", "BoltzTraP2, band interpolation and Boltzmann transport (5 atoms, 14 bands, 363 irreducible k-points): 17 s on 4 vCPUs (AMD EPYC).", "BoltzTraP2, band interpolation and search for valleys (5 atoms, 14 bands, 363 irreducible k-points): 7 s on 4 vCPUs (AMD EPYC).", "Together these used 8.9 vCPU-minutes."]}}